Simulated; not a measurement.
{"series": "Exchange of hydroxide, oxide or water for C₂H₂O₄, to give M(IV) with 3 × oxalate, at a net charge of −2", "what_changes": "the element M", "about": "These values are gathered from the members' own records, and the series may have further members that aren't given here. A pair of members is compared in the methods that have both. The methods disagree on it if two put it in opposite orders, each by more than any stated margin, and it's otherwise too close to tell if one is within that margin. Signs are counted likewise. A percentage is null where the mean size is within the margin. Agreement between methods doesn't show that they're right.", "quantities": [{"quantity": "log₁₀ K of exchange, with 12 outer waters", "methods_and_checks": ["Single points in def2-TZVPD and SMD water, with any CCSD(T) in a local approximation (DLPNO) and near its basis limit, on B3LYP-D4's structures and vibrations of the lowest forms that a learned potential proposed, at 25 °C. Any CCSD(T) has ωB97M-V's outer waters. All methods share their arrangements, which scatter by about 6 kJ/mol a solute, so small differences between members may be chance. We found too few measured constants of this sort to check it. As a rough guide, this is the check of our binding constants. Against 553 binding constants that were measured, or follow from measured constants, ωB97M-V's values with 12 outer waters were 2.5 powers of ten off on average (50% of their mean size), with a mean error of +1.8."], "members": [{"member": "Si", "note": "[Si(C₂O₄)₂(OH)₂]²⁻ + C₂H₂O₄ ⇌ [Si(C₂O₄)₃]²⁻ + 2 H₂O.", "ωB97M-V": 2.5, "PBE0-D3(BJ)": 2.0, "r²SCAN-D4": 0.9, "CCSD(T)": 3.4}, {"member": "Ti", "note": "[Ti(C₂O₄)₂(OH)₂]²⁻ + C₂H₂O₄ ⇌ [Ti(C₂O₄)₃]²⁻ + 2 H₂O.", "ωB97M-V": 0.2, "PBE0-D3(BJ)": 1.1, "r²SCAN-D4": 0.3}, {"member": "Ge", "note": "[Ge(C₂O₄)₂(OH)₂]²⁻ + C₂H₂O₄ ⇌ [Ge(C₂O₄)₃]²⁻ + 2 H₂O.", "ωB97M-V": 1.8, "PBE0-D3(BJ)": 1.6, "r²SCAN-D4": 0.2}, {"member": "Hf", "note": "[Hf(C₂O₄)₂(OH)₂(H₂O)]²⁻ + C₂H₂O₄ ⇌ [Hf(C₂O₄)₃(H₂O)₂]²⁻ + H₂O.", "ωB97M-V": 13.1, "PBE0-D3(BJ)": 12.0, "r²SCAN-D4": 11.4}], "agreement": {"margin": 0.5, "all methods": {"on_each_member's_sign": {"agree": 2, "disagree": 0, "too_close_to_tell": 2}, "on_each_pair's_order": {"agree": 4, "disagree": 0, "too_close_to_tell": 2}}, "PBE0-D3(BJ) against ωB97M-V": {"on_each_member's_sign": {"agree": 3, "disagree": 0, "too_close_to_tell": 1}, "on_each_pair's_order": {"agree": 4, "disagree": 0, "too_close_to_tell": 2}, "mean_difference": -0.225, "mean_absolute_difference_as_percent_of_the_mean_size": 15.3, "mean_absolute_difference_in_changes_between_members_as_percent_of_their_mean_size": 16.0}, "r²SCAN-D4 against ωB97M-V": {"on_each_member's_sign": {"agree": 2, "disagree": 0, "too_close_to_tell": 2}, "on_each_pair's_order": {"agree": 5, "disagree": 0, "too_close_to_tell": 1}, "mean_difference": -1.2, "mean_absolute_difference_as_percent_of_the_mean_size": 28.4, "mean_absolute_difference_in_changes_between_members_as_percent_of_their_mean_size": 13.7}}}, {"quantity": "log₁₀ K of exchange, with no outer waters", "methods_and_checks": ["Single points in def2-TZVPD and SMD water, with any CCSD(T) in a local approximation (DLPNO) and near its basis limit, on B3LYP-D4's structures and vibrations of the lowest forms that a learned potential proposed, at 25 °C. Each species' form was chosen by ωB97M-V, allowing for outer waters, and so needn't be its lowest without them, or in another method. We found too few measured constants of this sort to check it. As a rough guide, this is the check of our binding constants. Against 553 binding constants that were measured, or follow from measured constants, ωB97M-V's values with no outer waters were 9.3 powers of ten off on average (185% of their mean size), with a mean error of +9.3."], "members": [{"member": "Si", "note": "[Si(C₂O₄)₂(OH)₂]²⁻ + C₂H₂O₄ ⇌ [Si(C₂O₄)₃]²⁻ + 2 H₂O.", "ωB97M-V": 10.1, "PBE0-D3(BJ)": 10.4, "r²SCAN-D4": 9.5, "LC-ωPBE-D3(BJ)": 11.1, "CCSD(T)": 11.0}, {"member": "Ti", "note": "[Ti(C₂O₄)₂(OH)₂]²⁻ + C₂H₂O₄ ⇌ [Ti(C₂O₄)₃]²⁻ + 2 H₂O.", "ωB97M-V": 6.2, "PBE0-D3(BJ)": 7.8, "r²SCAN-D4": 7.8, "LC-ωPBE-D3(BJ)": 6.4}, {"member": "Ge", "note": "[Ge(C₂O₄)₂(OH)₂]²⁻ + C₂H₂O₄ ⇌ [Ge(C₂O₄)₃]²⁻ + 2 H₂O.", "ωB97M-V": 8.6, "PBE0-D3(BJ)": 8.9, "r²SCAN-D4": 8.3, "LC-ωPBE-D3(BJ)": 9.5}, {"member": "Hf", "note": "[Hf(C₂O₄)₂(OH)₂(H₂O)]²⁻ + C₂H₂O₄ ⇌ [Hf(C₂O₄)₃(H₂O)₂]²⁻ + H₂O.", "ωB97M-V": 14.5, "PBE0-D3(BJ)": 13.7, "r²SCAN-D4": 13.9, "LC-ωPBE-D3(BJ)": 14.3}], "agreement": {"margin": 0.5, "all methods": {"on_each_member's_sign": {"agree": 4, "disagree": 0}, "on_each_pair's_order": {"agree": 5, "disagree": 0, "too_close_to_tell": 1}}, "PBE0-D3(BJ) against ωB97M-V": {"on_each_member's_sign": {"agree": 4, "disagree": 0}, "on_each_pair's_order": {"agree": 6, "disagree": 0}, "mean_difference": 0.35, "mean_absolute_difference_as_percent_of_the_mean_size": 7.6, "mean_absolute_difference_in_changes_between_members_as_percent_of_their_mean_size": 27.3}, "r²SCAN-D4 against ωB97M-V": {"on_each_member's_sign": {"agree": 4, "disagree": 0}, "on_each_pair's_order": {"agree": 5, "disagree": 0, "too_close_to_tell": 1}, "mean_difference": 0.025, "mean_absolute_difference_as_percent_of_the_mean_size": 7.9, "mean_absolute_difference_in_changes_between_members_as_percent_of_their_mean_size": 26.1}, "LC-ωPBE-D3(BJ) against ωB97M-V": {"on_each_member's_sign": {"agree": 4, "disagree": 0}, "on_each_pair's_order": {"agree": 6, "disagree": 0}, "mean_difference": 0.475, "mean_absolute_difference_as_percent_of_the_mean_size": 5.8, "mean_absolute_difference_in_changes_between_members_as_percent_of_their_mean_size": 16.3}}}, {"quantity": "the product's shortest bond from the centre to that ligand, in Å", "methods_and_checks": ["B3LYP-D4 in C-PCM water, with no outer waters. Each species' form was chosen by ωB97M-V, allowing for outer waters, and so needn't be its lowest without them, or in another method."], "members": [{"member": "Si", "note": "In [Si(C₂O₄)₃]²⁻.", "B3LYP-D4": 1.784}, {"member": "Ti", "note": "In [Ti(C₂O₄)₃]²⁻.", "B3LYP-D4": 1.966}, {"member": "Ge", "note": "In [Ge(C₂O₄)₃]²⁻.", "B3LYP-D4": 1.905}, {"member": "Hf", "note": "In [Hf(C₂O₄)₃(H₂O)₂]²⁻.", "B3LYP-D4": 2.177}]}]}